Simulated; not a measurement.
{"formula": "GeSb2Te4", "space_group": "R3m", "property": "point defect", "of": {"defect": "As on Ge's site"}, "method": {"name": "HSE06 supercell at one k-point, with the atoms held where r²SCAN+rVV10 left them after a search in PBEsol, and corrected for its size", "program": "VASP 6.6.1, with our DFT code for the band gap and the permittivities, and pydefect 0.10.1 for the correction", "known_error": "Twenty donors' levels were 0.13 eV from measured ones on average, but the eight deeper than 0.1 eV were 0.3 off and the worst 1.2."}, "notes": ["Only the nearest neighbours are listed, so longer bonds may be left out.", "A shallow level's depth isn't the hybrid's own, since the model takes its mass and permittivity from the study in r²SCAN.", "The remaining notes are on the crystal's structure and ground state.", "Without spin–orbit coupling, a narrow gap in r²SCAN+rVV10 of a compound of Sb, Te, Hg or Tl can be too wide as well as too narrow.", "With spin–orbit coupling a gap in r²SCAN+rVV10 is usually too narrow, so it needn't be nearer the real one than the gap without."], "caution": "Some of these results are doubtful; see the notes after them.", "structure": {"cell": {"a": 4.243, "c": 41.948}, "sites": [["Ge", "3a", 0, 0, 0], ["Sb", "3a", 0, 0, 0.1452], ["Sb", "3a", 0, 0, 0.5739], ["Te", "3a", 0, 0, 0.2821], ["Te", "3a", 0, 0, 0.4379], ["Te", "3a", 0, 0, 0.7], ["Te", "3a", 0, 0, 0.8603]], "relaxed_in": "r²SCAN+rVV10", "starting_structure": "a calculated one from the Materials Project"}, "values": {"host_band_gap_eV": 0.4, "stable_charges": [1, 0], "further_charges_may_be_stable": true, "transition_levels": [{"charges": "+1/0", "above_valence_band_eV": 0.4, "below_conduction_band_eV": 0.0, "kind": "shallow donor"}]}, "ground_state": {"method": "r²SCAN+rVV10", "program": "our DFT code", "energy_above_hull_meV_per_atom": 15, "magnetic_order": "none"}, "notes_on_the_results": {"notes": ["Charges from +1 to −1 were calculated, in a supercell of 49 atoms whose images lie 11.2 Å apart. There, at one mean-value k-point, away from Γ, VASP relaxed ten defect structures with PBEsol, and then, with r²SCAN+rVV10, the best at each charge that the defect held. A relaxation stops, often at its first step in the second functional, once it is predicted to gain under 4 meV more in the first or 8 meV in the second, and that gain is counted. One that runs out of steps may have up to 50 meV left. The size correction (after Kumagai and Oba) uses a static permittivity of 34 to 156 by axis, from our DFT code's perturbation theory with r²SCAN. That functional gives this crystal a direct gap of only 0.25 eV, so the permittivity is a rough one, from a coarse k-mesh that avoids the points of high symmetry.", "VASP then ran HSE06 on two of the defect's structures and on the perfect cell, with the atoms held. Those are the states that were stable in r²SCAN or might become so, and the hybrid hasn't tested any other charge. The valence-band top is the perfect cell's highest level, moved by r²SCAN's step from its k-point to the true top, and the gap of 0.4 eV is HSE06's by our DFT code. Spin–orbit coupling is left out, and may narrow that gap by up to a few tenths of an eV.", "As the Fermi level rises through the gap, the defect's charge goes from +1 to 0. (+1/0) is shallow: no deeper state of its electron was found, and a hydrogen-like model with a calculated band mass of 0.61 free-electron masses binds it by under 0.01 eV. No negative state was found to be stable in the gap.", "Counting from the valence-band top, the study from r²SCAN+rVV10's energies, in the same gap, has (+1/0) shallow, under 0.01 eV from the conduction-band bottom by a hydrogen-like model.", "At a charge of +1, it has 6 Te at 2.74 to 3.35 Å, where Ge had 6 Te at 2.82 to 3.26 Å.", "In HSE06 some of the charge is in a band at a charge of 0, so that state is left out.", "At a charge of −1 the extra electrons spread widely from each of the search's usual starting structures that settled in PBEsol, whose conduction band lies too low. A DX centre isn't ruled out.", "These further numbers aren't settled. A state at a charge of 0 isn't counted, since some of the charge is in a band. If it is counted, then by HSE06's own states, at +1 and 0, (+1/0) lies 0.21 eV inside the conduction band. The energy of so spread an electron depends on the cell. At its one k-point, the perfect crystal's lowest empty level lies 0.41 eV above the conduction-band bottom, and the electron gains up to 0.09 eV by exchange with itself.", "The remaining notes are on the crystal's structure and ground state.", "Another structure of this formula, one from Alexandria in space group R-3m, lies 7 meV per atom below the crystal."]}, "run_times": {"this_property": ["Our DFT code, r²SCAN single point, 2 runs (7 atoms): 5 s (49 k-points) and 8 s (196 k-points) on 4 vCPUs (AMD EPYC 9R45).", "Our DFT code, r²SCAN single point with band energies, 4 runs (7 atoms): from 6 s (121 k-points, bands at 3 k-points) to 14 s (121 k-points, bands at 88 k-points) on 4 vCPUs, summing to 39 s.", "Our DFT code, HSE06 single point with band energies, 2 runs (7 atoms, 100 k-points, bands at 3 k-points): 74 to 80 s each on 16 vCPUs (AMD EPYC).", "Our DFT code, r²SCAN DFPT permittivity and Born charges with their ground state (7 atoms, 49 k-points): 4.8 min on 4 vCPUs (Intel Xeon 6975P-C).", "Our DFT code, r²SCAN DFPT Γ-point phonons with their ground state (7 atoms, 49 k-points): 14 min on 4 vCPUs (AMD EPYC 9R45).", "pydefect, finite-size charge corrections, 10 runs: 2 to 3 s each on 4 vCPUs, summing to 22 s.", "Its runs, timed or not, include those on the perfect crystal, and the semilocal search for the defect's structures."]}}